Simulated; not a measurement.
{"material": "amorphous Si₂N₂O", "defect": "S in place of N", "method": "These results are calculated by density functional theory, in the hybrid HSE06 unless a key names another functional. The film is modelled by 6 periodic cells, with no surface, which were chosen from 32 for a low energy, a wide gap and few dangling bonds. First the learned potential PET-MAD-S 1.6 quenched 1 from the melt at about 60 K/ps, with springs to keep hot anions from pairing; learned NEP potentials quenched 5 from the melt at about 4 K/ps and a chosen density, with springs against gas molecules, and the learned PET-MAD-S 1.6 annealed those. r²SCAN then aged each by keeping whichever of over 100 local disturbances lowered it, and r²SCAN+rVV10 relaxed it to zero stress. Plain r²SCAN then relaxed its atoms once more. Each site is a random N atom of a cell. The film only relaxes about the defect, and isn't melted or annealed with it, so an impurity that was there during growth may be bonded otherwise. Our plane-wave PAW DFT code relaxed each charge at fixed volume and spin, first in r²SCAN (500 eV) from distorted starts and from the neighbouring charges' structures, and then in HSE06 (450 eV) from the best of those, at the k-point (¼, ¼, ¼), with Γ too for the band edges. Spin–orbit coupling and zero-point motion are left out. Charged cells have Kumagai and Oba's correction, and vertical levels that of Gake et al., both in our own code, with the film's dielectric constants from perturbation theory in r²SCAN, at Γ in one to three of its cells.", "known_error": "In our tests, mostly on vacancies, H and main-group guests in oxides and nitrides, a site's thermodynamic level in HSE06 moved by 0.05 eV in VASP at the same structures (root mean square), by 0.2 in a cell four times as large, and by 0.2 with 60% more starts, which moved a mean of six sites by 0.1. Most hardly moved, and a few by 1 eV or more. Those starts moved HSE06's vertical levels by 0.4 eV, and formation energies in both HSE06 and r²SCAN by 0.2, apart from two sites in Si₃N₄. Where we compared them, HSE06's gaps of such cells lay from about 1.5 eV under measured ones (SiO₂ and AlN) to about 1 over (Nb₂O₅), so whether a level near an edge is in a real film's gap isn't settled.", "check_against_measurements": "We found no measured level of an identified defect in an amorphous nitride. In HSE06, eleven vertical levels in amorphous oxides were 0.9 eV from measured absorption, photoemission and detrapping energies (root mean square), which misses our bar of 0.6, though an absorption also has the attraction that these leave out. The error in a change was 1.2 eV, against 2.1 for predicting none. HSE06's thermodynamic levels in two silicate glasses failed against redox potentials in melts: under 80% of pairs were in order, and changes were worse than predicting none. A melt compensates each charge and these cells don't, and the errors follow the defect's charge, by about 1 eV for each unit.", "warnings": ["Some of these results are doubtful; see the notes after them."], "definitions": "A level is the Fermi level at which two relaxed charges are equal in energy, whatever barrier lies between them. A vertical level keeps the atoms of its first charge, and has no attraction between electron and hole. Each method's edges are its own highest filled and lowest empty levels of the same cell with nothing added. They can be tail states, and they and the film's own traps can lie on the miscoordinated atoms that a fast quench leaves. U is the level at which a charge gains an electron less that at which it loses one. It is given only at sites where every carrier is on or beside the defect, so its mean needn't be the difference of the mean levels. A carrier counts as spread if under about half of it lies in a sphere of 15 atoms' volume. So small a cell can't hold a shallow, hydrogen-like state. A state with no unpaired electron is spin-restricted. Each method has its own state of each charge, which is the lowest that it found, except that one with a spread carrier has to be 0.7 eV lower to count, and one with a carrier trapped elsewhere 0.5 eV. Charges that weren't tried can be lower, as the film itself can trap further carriers. A bond is any contact within 0.45 Å of the covalent radii's sum that no third atom bridges at over 80°. Formation energies have the Fermi level at the method's own valence edge, and exchange atoms with orthorhombic S₈ and N₂ molecules. They leave out what the glass itself gained, where undoing the defect shows a gain. An atom's spin or share is that in its Voronoi cell.", "charges_tried": ["+2", "+1", "0", "−1"], "site": "5 of 6", "place_angstrom": [5.73, 0.41, 10.11], "bonds_of_the_N_that_was_there_in_r2scan": "Si at 1.72, Si at 1.75, Si at 1.75 Å", "the_host_cells_atoms_by_number_of_bonds_in_r2scan": {"N": {"2": 1, "3": 41, "4": 2}, "O": {"2": 22}, "Si": {"4": 43, "5": 1}}, "structure_before_relaxing_made_from_the_r2scan_host": {"lattice_angstrom": [[11.337, 0.254, -0.166], [0.25, 10.984, -0.148], [-0.163, -0.148, 10.613]], "positions_angstrom": {"N1": [8.77, 9.13, 2.86], "N2": [8.17, 6.69, 4.06], "N3": [2.21, 6.44, 2.21], "N4": [10.74, 3.15, 1.56], "N5": [10.92, 9.67, 0.27], "N6": [0.51, 2.91, 10.1], "N7": [9.17, 7.46, 9.51], "N8": [11.46, 5.09, 3.51], "N9": [9.17, 4.62, 10.14], "N10": [5.64, 9.97, 2.73], "N11": [2.77, 4.83, 10.33], "N12": [8.68, 7.69, 6.68], "N13": [3.48, 1.18, 2.65], "N14": [6.34, 8.63, 5.38], "N15": [10.79, 10.63, 2.88], "N16": [7.32, 0.22, 6.13], "N17": [9.13, 4.55, 5.44], "N18": [8.39, 0.29, 0.86], "N19": [7.36, 4.24, 8.06], "N20": [2.13, 9.41, 2.17], "N21": [6.39, 2.25, 1.66], "N22": [6.63, 4.73, 0.22], "N23": [3.69, 10.61, 0.24], "N24": [2.83, 3.4, 8.26], "N25": [6.66, 5.74, 5.85], "N26": [4.66, 9.15, 8.93], "N27": [-0.02, 8.02, 7.86], "N28": [7.24, 9.33, 8.19], "N29": [7.6, 2.59, 5.81], "N30": [10.2, 1.32, 5.37], "N31": [10.31, 1.21, 9.96], "N32": [4.44, 4.2, 2.03], "N33": [9.78, 2.94, 7.61], "N34": [3.45, 2.3, 0.21], "N35": [-0.3, 5.66, 1.09], "N36": [4.19, 8.08, 0.94], "N37": [4.15, 10.43, 4.59], "N38": [1.0, 0.55, 1.45], "N39": [5.65, 1.64, 4.31], "N40": [7.08, 4.03, 3.27], "N41": [8.21, 1.09, 3.54], "N42": [3.41, 0.74, 8.56], "N43": [2.04, 3.66, 2.07], "O44": [8.64, 6.83, 1.38], "O45": [0.62, 1.98, 3.82], "O46": [2.84, 9.79, 6.75], "O47": [6.75, 6.8, 8.35], "O48": [4.02, 7.91, 3.65], "O49": [6.67, 9.06, 0.22], "O50": [5.06, 2.29, 6.97], "O51": [0.52, 1.46, 7.72], "O52": [2.27, 8.54, 9.3], "O53": [2.73, 1.44, 6.12], "O54": [5.36, 10.58, 6.89], "O55": [0.43, 7.13, 10.02], "O56": [11.25, 7.84, 2.88], "O57": [0.29, 3.57, 5.98], "O58": [11.05, 6.5, 5.73], "O59": [10.46, 8.98, 5.14], "O60": [1.41, 10.69, 4.75], "O61": [4.72, 5.31, 7.98], "O62": [9.66, 9.9, 8.8], "O63": [2.25, 6.2, 8.05], "O64": [7.69, 2.3, 9.94], "O65": [6.42, 7.59, 2.35], "Si66": [3.5, 2.73, 1.89], "Si67": [10.39, 7.86, 6.36], "Si68": [8.01, 7.57, 2.63], "Si69": [0.58, 3.35, 2.93], "Si70": [7.11, 1.43, 0.35], "Si71": [10.76, 5.04, 5.11], "Si72": [2.3, 3.22, 9.9], "Si73": [8.93, 10.81, 2.35], "Si74": [6.29, 5.47, 7.53], "Si75": [9.74, 10.73, 10.17], "Si76": [7.59, 3.95, 9.79], "Si77": [2.58, -0.01, 1.77], "Si78": [4.69, 0.44, 3.59], "Si79": [3.08, 7.94, 2.29], "Si80": [6.16, 4.05, 1.64], "Si81": [10.33, 8.99, 3.55], "Si82": [6.17, 1.63, 5.98], "Si83": [8.44, 3.68, 6.85], "Si84": [0.15, 1.75, 0.7], "Si85": [1.32, 7.36, 8.69], "Si86": [10.75, 4.36, 0.34], "Si87": [8.49, 1.17, 5.27], "Si88": [0.49, 6.15, 2.53], "Si89": [9.52, 6.41, 0.11], "Si90": [6.78, 9.85, 6.6], "Si91": [10.94, 2.48, 6.42], "Si92": [6.19, 9.74, 9.46], "Si93": [2.82, 10.85, 5.51], "Si94": [10.83, 2.22, 8.73], "Si95": [7.42, 7.27, 5.51], "Si96": [6.92, 2.29, 3.3], "Si97": [4.01, 0.77, 10.15], "Si98": [7.69, 5.04, 4.53], "Si99": [-0.05, 0.58, 4.32], "Si100": [3.54, 8.89, 10.19], "Si101": [3.5, 2.04, 7.45], "Si102": [8.02, 7.8, 8.29], "Si103": [5.09, 9.05, 4.19], "Si104": [0.59, 9.96, 1.65], "Si105": [10.56, 8.5, 9.36], "Si106": [3.0, 5.06, 1.48], "Si107": [4.04, 10.19, 7.76], "Si108": [3.27, 5.05, 8.63], "Si109": [5.71, 8.76, 1.49], "S110": [5.73, 0.41, 10.11]}}, "gap_in_hse06_ev": 4.71, "gap_in_r2scan_ev": 3.81, "levels": [{"charges": "+2/+1", "above_valence_edge_in_hse06_ev": -0.12, "below_conduction_edge_in_hse06_ev": 4.83, "above_valence_edge_in_r2scan_ev": -0.66, "notes_on_hse06": ["Here it lies below the valence edge, so charge +2 is at best metastable.", "Here a carrier lies mainly on the film's atoms beyond the defect's first neighbours at charge +2, in a trap that the film has anyway or that the defect made."]}, {"charges": "+1/0", "above_valence_edge_in_hse06_ev": 3.33, "below_conduction_edge_in_hse06_ev": 1.38, "above_valence_edge_in_r2scan_ev": 2.7, "notes_on_hse06": ["Here the spin changes on the atoms beside the S, and hardly on the S itself."]}, {"charges": "0/−1", "above_valence_edge_in_hse06_ev": 1.76, "below_conduction_edge_in_hse06_ev": 2.95, "above_valence_edge_in_r2scan_ev": 1.2, "notes_on_hse06": ["Here the spin changes on the atoms beside the S, and hardly on the S itself."]}, {"charges": "+1/−1", "above_valence_edge_in_hse06_ev": 2.55, "below_conduction_edge_in_hse06_ev": 2.16, "above_valence_edge_in_r2scan_ev": 1.95}], "vertical_levels": [{"from_charge": "0", "to_charge": "+1", "above_valence_edge_in_hse06_ev": 0.6, "below_conduction_edge_in_hse06_ev": 4.12}, {"from_charge": "0", "to_charge": "−1", "above_valence_edge_in_hse06_ev": 3.69, "below_conduction_edge_in_hse06_ev": 1.02}], "u_by_charge_in_hse06_ev": {"0": -1.57}, "states_in_hse06": [{"charge": "+2", "unpaired_electrons": 1, "carriers": "some trapped elsewhere in the film", "formation_energy_in_r2scan_ev": 1.77, "correction_included_in_hse06_ev": 1.18, "bonds_of_the_added_S": "Si at 2.15, Si at 2.19, Si at 2.19 Å", "atoms_with_most_spin": [{"atom": "N22", "spin": 0.84, "from_the_added_atom_angstrom": 4.2, "bonds": "Si at 1.74, Si at 1.75 Å"}], "unpaired_electrons_tried_in_either_method": [1], "starts": {"HSE06": 2, "r²SCAN": 12}, "largest_force_ev_per_angstrom": 0.017, "relaxed_positions_of_atoms_that_moved_over_0.15_angstrom": {"N22": [6.74, 4.79, 0.32], "N34": [3.26, 2.3, 0.18], "N42": [3.26, 0.68, 8.48], "O64": [7.94, 2.44, 10.11], "Si70": [7.39, 1.56, 0.52], "Si92": [6.15, 9.54, 9.32], "Si97": [3.72, 0.79, 10.07], "S110": [5.86, 0.74, 9.62]}}, {"charge": "+1", "unpaired_electrons": 0, "lowest_of_the_charges_tried_at_fermi_levels": "below 2.55 eV", "formation_energy_in_r2scan_ev": 1.11, "correction_included_in_hse06_ev": 0.36, "bonds_of_the_added_S": "Si at 2.16, Si at 2.19, Si at 2.19 Å", "unpaired_electrons_tried_in_either_method": [0], "starts": {"HSE06": 1, "r²SCAN": 8}, "largest_force_ev_per_angstrom": 0.008, "relaxed_positions_of_atoms_that_moved_over_0.15_angstrom": {"N34": [3.28, 2.3, 0.2], "N42": [3.27, 0.69, 8.49], "O64": [7.99, 2.44, 10.12], "Si70": [7.41, 1.59, 0.51], "Si92": [6.16, 9.56, 9.32], "Si97": [3.75, 0.8, 10.09], "S110": [5.88, 0.75, 9.61]}}, {"charge": "0", "unpaired_electrons": 1, "carriers": "on or beside the defect", "formation_energy_in_r2scan_ev": 3.8, "bonds_of_the_added_S": "Si at 2.12, Si at 2.12, Si at 2.44 Å", "atoms_with_most_spin": [{"atom": "Si97", "spin": 0.47, "from_the_added_atom_angstrom": 2.4, "bonds": "N at 1.70, N at 1.72, N at 1.85, S at 2.44 Å"}, {"atom": "S110", "spin": 0.13}, {"atom": "N34", "spin": 0.1, "from_the_added_atom_angstrom": 4.1, "bonds": "Si at 1.77, Si at 1.85, Si at 1.89, Si at 1.94 Å"}], "unpaired_electrons_tried_in_either_method": [1], "starts": {"HSE06": 1, "r²SCAN": 16}, "largest_force_ev_per_angstrom": 0.025, "relaxed_positions_of_atoms_that_moved_over_0.15_angstrom": {"N4": [11.02, 3.18, 1.34], "N6": [0.27, 3.41, 9.68], "N9": [9.15, 4.78, 10.13], "N18": [8.66, 0.36, 0.91], "N21": [6.57, 2.2, 1.7], "N31": [10.71, 1.2, 9.94], "N32": [4.43, 4.0, 1.85], "N33": [9.69, 2.82, 7.55], "N34": [2.37, 2.18, 0.25], "N38": [0.98, 0.45, 1.7], "N43": [2.09, 3.75, 2.34], "O45": [0.46, 2.03, 3.82], "O64": [8.12, 2.44, 10.1], "Si66": [3.33, 2.67, 1.87], "Si70": [7.51, 1.57, 0.46], "Si72": [1.98, 3.4, 9.76], "Si75": [10.01, 10.82, 10.19], "Si84": [0.59, 1.72, 0.68], "Si86": [10.78, 4.44, 0.2], "Si92": [6.21, 9.63, 9.36], "Si97": [3.6, 0.98, 10.24], "S110": [5.95, 0.76, 9.62]}}, {"charge": "−1", "unpaired_electrons": 0, "carriers": "on or beside the defect", "lowest_of_the_charges_tried_at_fermi_levels": "above 2.55 eV", "formation_energy_in_r2scan_ev": 5.0, "correction_included_in_hse06_ev": 0.09, "bonds_of_the_added_S": "Si at 2.08, Si at 2.10 Å", "shortest_new_or_shortened_unbridged_contacts_between_the_films_cations": ["Si66–Si97 at 2.43 Å"], "unpaired_electrons_tried_in_either_method": [0, 2], "starts": {"HSE06": 1, "r²SCAN": 28}, "largest_force_ev_per_angstrom": 0.018, "relaxed_positions_of_atoms_that_moved_over_0.15_angstrom": {"N4": [11.02, 3.2, 1.27], "N6": [0.1, 3.59, 9.51], "N9": [9.08, 4.83, 10.17], "N18": [8.62, 0.35, 0.92], "N21": [6.54, 2.24, 1.72], "N23": [3.59, 10.71, 0.3], "N24": [2.77, 3.5, 8.15], "N31": [10.53, 1.24, 9.91], "N33": [9.64, 2.77, 7.49], "N34": [1.93, 2.04, -0.24], "N38": [0.95, 0.46, 1.67], "N42": [3.44, 0.88, 8.63], "N43": [2.19, 3.56, 2.14], "O45": [0.46, 2.01, 3.77], "O49": [6.66, 9.21, 0.25], "O63": [2.36, 6.28, 8.14], "O64": [8.1, 2.5, 10.16], "Si66": [3.64, 2.6, 1.79], "Si70": [7.48, 1.59, 0.48], "Si72": [1.8, 3.4, 9.61], "Si75": [9.93, 10.82, 10.16], "Si77": [2.54, -0.09, 1.92], "Si84": [0.5, 1.67, 0.61], "Si86": [10.74, 4.47, 0.15], "Si94": [10.77, 2.37, 8.69], "Si97": [3.35, 1.16, 10.35], "Si107": [4.03, 10.33, 7.85], "S110": [5.98, 0.81, 9.63]}}], "notes_on_the_results": {"warnings": ["In Si₃N₄, in both HSE06 and r²SCAN, a longer search lowered a few sites of defects in place of N by 2 eV or more, as the network rebonded about them, so these formation energies are the least settled."]}}